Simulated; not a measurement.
{"formula": "Ca5Sb2P", "space_group": "Pnma", "property": "electric field gradients and quadrupole couplings", "method": {"name": "r²SCAN+rVV10", "program": "dft", "known_error": "In our tests on 74 crystals, none a known magnet or with a U, 83 quadrupole couplings lay typically 10% from the measured ones, but small ones can be far off, and in four salts with nearly degenerate d orbitals Fe's Mössbauer splittings were mostly 1.6 to 3 times too large."}, "notes": ["The gradients are for atoms at rest. Vzz is the tensor's principal value of largest size. A coupling is the size of eQVzz/h, for the isotope's tabulated quadrupole moment Q (Stone, IAEA, INDC(NDS)-0833, 2021). A site's number counts its element's sites in the structure's order.", "Spin–orbit coupling is left out, which can move the gradients at and beside Sb. In our tests it moved some heavy elements' by next to nothing, and Bi's in Bi₂Se₃ by over half.", "The gradients are those of the magnetic state, whose order, uneven filling of the orbitals or slight distortion can give a site a gradient or an asymmetry that the structure's symmetry forbids. Where it makes a site's atoms differ, the largest is given. An NQR line leaves out the hyperfine field of that order, which would split it.", "The remaining notes are on the crystal's structure and ground state.", "r²SCAN+rVV10 can choose the wrong magnetic order, or give one to a crystal that really has none."], "caution": "Some of these results are doubtful; see the notes after them.", "values": {"sites": {"Ca1": {"Vzz_1e21_V_per_m2": 0.9, "asymmetry": 0.33, "isotope": "43Ca", "quadrupole_coupling_size_MHz": 0.893, "highest_NQR_line_MHz": 0.189}, "Ca2": {"Vzz_1e21_V_per_m2": 1.21, "asymmetry": 0.32, "isotope": "43Ca", "quadrupole_coupling_size_MHz": 1.2, "highest_NQR_line_MHz": 0.254}, "Ca3": {"Vzz_1e21_V_per_m2": -1.02, "asymmetry": 0.15, "isotope": "43Ca", "quadrupole_coupling_size_MHz": 1.01, "highest_NQR_line_MHz": 0.215}, "Ca4": {"Vzz_1e21_V_per_m2": -1.78, "asymmetry": 0.75, "isotope": "43Ca", "quadrupole_coupling_size_MHz": 1.76, "highest_NQR_line_MHz": 0.354}, "Sb": {"Vzz_1e21_V_per_m2": 3.62, "asymmetry": 0.91, "Vzz_axis": "at 85° to its shortest bond (to Ca)", "isotope": "121Sb", "quadrupole_coupling_size_MHz": 47.5, "highest_NQR_line_MHz": 12.8}, "P": {"Vzz_1e21_V_per_m2": 2.32, "asymmetry": 0.23}}}, "structure": {"cell": {"a": 12.286, "b": 9.208, "c": 8.056}, "sites": [["Ca", "4c", 0.0026, 0.25, 0.0455], ["Ca", "4c", 0.2136, 0.25, 0.3364], ["Ca", "4c", 0.2962, 0.25, 0.8655], ["Ca", "8d", 0.0706, 0.0377, 0.6855], ["Sb", "8d", 0.1712, 0.5116, 0.0698], ["P", "4c", 0.4853, 0.25, 0.074]], "relaxed_in": "r²SCAN+rVV10", "starting_structure": "a guess, made by putting other elements into another crystal's structure, and relaxing or resizing it with learned potentials"}, "ground_state": {"method": "r²SCAN+rVV10", "program": "dft", "energy_above_hull_meV_per_atom": 0, "magnetic_order": "ferromagnetic", "kind_of_order_is_decided_in_this_method": false}, "notes_on_the_results": {"notes": ["By Löwdin's projections, Sb's p orbital along the axis of Vzz holds 1.41 electrons, and the two across it 1.42 each on average. These counts move charge from anions to cations, so they compare only between sites with like neighbours, and to about 0.03 electron. In our tests an imbalance of under 0.2 electron followed the gradient poorly.", "Where the asymmetry is near 1, Vzz's sign and axis say little.", "The remaining notes are on the crystal's structure and ground state.", "The magnetic order is undecided, since a rougher run with opposed spins, which are slight within the atomic spheres, ended near or below parallel spins and wasn't followed up.", "Where a spin is spread over several atoms, as here, the gap in r²SCAN+rVV10 was typically about half of HSE06's in our tests."]}, "run_times": {"this_property": ["r²SCAN+rVV10 single point with electric field gradients (32 atoms, 54 k-points, spin-polarised): 2.4 min on 16 vCPUs (Intel Xeon).", "r²SCAN+rVV10 single point (32 atoms, 54 k-points, spin-polarised): 1.7 min on 16 vCPUs (Intel Xeon).", "Together these used 66 vCPU-minutes."]}}